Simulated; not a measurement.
{"formula": "CuSnF6", "space_group": "C2/c", "property": "relaxed structure and formation energy", "method": {"name": "r²SCAN", "program": "dft", "known_error": "On oxides and halides in our tests, it missed measured formation enthalpies by 0.07 eV per atom and volumes by 1% on average. Its competing phases and elements may have used any of our builds. Put on one zero, their energies agreed within 0.13 meV per atom in nine of ten, but about one magnetic run in fifty ended in another state."}, "notes": ["A learned potential took the relaxation's first steps, and DFT finished it. No distortion of lower symmetry was looked for, except any that an order of spins or orbitals brings, so the crystal may be unstable against one.", "The values with spin–orbit coupling rest on a further run, with no atom moved and the spins started along c. All the others leave it out.", "The hull is built from a list of measured and predicted phases of these elements, in the same method. Most of those were relaxed by a learned potential and then loosely by DFT, which in a few left the potential's cell as it was.", "In our tests the cohesive energies of 22 transition metals missed by 0.4 eV per atom on average, and a compound carries its elements' errors in proportion.", "A label such as F1 counts that element's sites, in the structure's order.", "The formation energy is relative to fcc Cu, grey Sn and F₂ molecules.", "r²SCAN can choose the wrong magnetic order, or give one to a crystal that really has none."], "caution": "Some of these results are doubtful; see the notes after them.", "structure": {"cell": {"a": 5.052, "b": 8.542, "c": 9.515, "beta": 94.5}, "sites": [["Cu", "4e", 0, 0.3278, 0.25], ["Sn", "4a", 0, 0, 0], ["F", "8f", 0.1371, 0.1676, 0.3775], ["F", "8f", 0.1607, 0.1538, 0.8835], ["F", "8f", 0.166, 0.4864, 0.3732]], "relaxed_in": "r²SCAN", "before_relaxation": {"source": "a calculated one from the Alexandria database", "space_group": "P-31c", "cell": {"a": 5.102, "c": 9.557}, "sites": [["Cu", "2c", "1/3", "2/3", 0.25], ["Sn", "2b", 0, 0, 0], ["F", "12i", 0.0281, 0.3338, 0.1225]]}}, "values": {"formation_energy_eV_per_atom": -2.369, "energy_above_hull_meV_per_atom": 7, "cohesive_energy_eV_per_atom": 3.92, "band_gap_eV": 1.04, "gap_is_direct": false, "least_direct_gap_eV": 1.14, "density_g_per_cm3": 4.81, "volume_Å3_per_atom": 12.79, "magnetic_order": "ferromagnetic", "kind_of_order_is_decided_in_this_method": false, "net_moment_μB_per_formula_unit": 1.0, "formation_energy_with_spin_orbit_eV_per_atom": -2.366, "band_gap_with_spin_orbit_eV": 1.04, "dimensions_of_bonding": 3, "is_polar": false, "nearest_neighbours_Å": {"Cu–F": 1.92, "Sn–F": 1.94}, "neighbours": {"Cu": "6 F (2 at 1.92, 2 at 1.94 and 2 at 2.22 Å) [CuF₆ octahedron, uneven bonds, angles 85 to 99°]", "Sn": "6 F (2 at 1.94 and 4 at 2.00 Å) [SnF₆ octahedron]", "F1": "1 Cu at 1.92 Å and 1 Sn at 2.00 Å (Cu–F–Sn 139°)", "F2": "1 Sn at 1.94 Å and 1 Cu at 2.22 Å (Sn–F–Cu 139°)", "F3": "1 Cu at 1.94 Å and 1 Sn at 2.00 Å (Cu–F–Sn 135°)"}, "shortest_distances_of_other_pairs_Å": {"Cu–Sn": 3.64}, "lowest_mixture_of_other_formulas": [{"formula": "SnF4", "space_group": "I4/mmm", "share_of_atoms": 0.625, "formation_energy_eV_per_atom": -2.623, "structure_is_from": "the Materials Project"}, {"formula": "CuF2", "space_group": "P2_1/c", "share_of_atoms": 0.375, "formation_energy_eV_per_atom": -1.833, "structure_is_from": "the Materials Project"}], "energy_above_that_mixture_meV_per_atom": -43}, "measured": ["Measured on CuSnF6 (R-3): volume 13.12 Å³/atom (diffraction)."], "notes_on_the_results": {"notes": ["The crystal's relaxation began in space group P-31c with 16 atoms in the primitive cell, and didn't keep that symmetry.", "Through its 6 F, Cu shares corners with 6 Sn. Through its 6 F, Sn shares corners with 6 Cu.", "The crystal lies 7 meV per atom above another structure of this formula, a measured one (COD 8103869) in space group P-1. That structure has a formation energy of −2.376 eV per atom and 13.1 Å³ per atom, and is listed with 8 atoms in its primitive cell. On its own mesh of k-points, that structure's gap is 1.0 eV in r²SCAN (a full calculation may find another magnetic order, and a gap that differs by about 1 eV).", "The magnetic order is undecided, since the lowest states are too close to rank with confidence.", "The gap depends on the order: in r²SCAN and on the same k-points, another state, with opposed spins and no net moment, has a gap that is 0.18 eV wider.", "The band gap is indirect, from Γ to the zone-boundary point k = (0, 1, 0). Both edges of the gap belong to the minority spin. The least direct gap within one spin lies at a point near k = (0, 0.58, 0). Here k is in the reciprocal axes of the conventional cell.", "Without a U, the gap in r²SCAN of a compound with moments on an open d shell can be several times too narrow."]}, "run_times": {"relaxation_and_ground_state": ["The learned potential PET-MAD, first guess at the structure, which DFT may not use (16 atoms): 15 s on 4 vCPUs (AMD EPYC).", "r²SCAN single point, 5 runs (16 atoms): from 10 s (196 k-points, light settings) to 15 s (108 k-points, spin-polarised, light settings) on 4 vCPUs, summing to 67 s.", "r²SCAN single point, 15 runs (spin-polarised): from 6 s (32 atoms, 98 k-points, light settings) to 56 s (64 atoms, 48 k-points, light settings) on 16 vCPUs (AMD EPYC), summing to 6.3 min.", "r²SCAN relaxation, 6 runs (spin-polarised): from 17 s (16 atoms, 256 k-points, 6 steps) to 2.5 min (64 atoms, 24 k-points, 12 steps) on 16 vCPUs (AMD EPYC), summing to 6.5 min.", "r²SCAN single point (16 atoms, 196 k-points, spin-polarised, light settings): 68 s on 4 vCPUs (AMD EPYC).", "r²SCAN single point with band energies, 2 runs (16 atoms, 192 k-points, spin-polarised): 14 s (bands at 20 k-points) and 19 s (bands at 78 k-points) on 16 vCPUs (AMD EPYC).", "r²SCAN single point with band energies (16 atoms, 32 k-points, bands at 14 k-points, spin-polarised): 19 s on 4 vCPUs (AMD EPYC).", "r²SCAN+SOC single point with band energies (16 atoms, 32 k-points, bands at 14 k-points): 14 s on 16 vCPUs (AMD EPYC).", "Together these used 3.8 vCPU-hours."]}}